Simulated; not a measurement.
{"formula": "Al2O3", "space_group": "P2_1/m", "property": "Bader charges", "method": {"name": "r²SCAN, with Bader's analysis of the density", "program": "our DFT code", "known_error": "In our tests on over 100 crystals, our DFT code's and VASP's mean charges of an element differed by 0.01 e in the median, and by about 0.3 e at most, in perchlorates, where our DFT code's match a calculation with all the electrons."}, "notes": ["A Bader charge is not an oxidation state: in a salt it's usually smaller, and in an alloy it also counts how the atoms share the space.", "Our own script averages the atoms' charges, and gives any maximum of the density on a bond between two like atoms of a non-metal or metalloid to those atoms.", "The remaining notes are on the crystal's structure and ground state.", "The gap in r²SCAN is typically 20 to 30% too narrow, by our tests."], "structure": {"cell": {"a": 7.397, "b": 2.862, "c": 14.862, "beta": 102.5}, "sites": [["Al", "2e", 0.0049, 0.25, 0.3342], ["Al", "2e", 0.3659, 0.25, 0.6448], ["Al", "2e", 0.4303, 0.25, 0.1788], ["Al", "2e", 0.6349, 0.25, 0.5638], ["Al", "2e", 0.6722, 0.25, 0.9961], ["Al", "2e", 0.9904, 0.25, 0.8561], ["O", "2e", 0.1767, 0.25, 0.9511], ["O", "2e", 0.3639, 0.25, 0.517], ["O", "2e", 0.4312, 0.25, 0.3564], ["O", "2e", 0.4467, 0.25, 0.7696], ["O", "2e", 0.4825, 0.25, 0.0654], ["O", "2e", 0.7608, 0.25, 0.8748], ["O", "2e", 0.7894, 0.25, 0.3583], ["O", "2e", 0.877, 0.25, 0.6228], ["O", "2e", 0.9944, 0.25, 0.2116]], "relaxed_in": "r²SCAN", "starting_structure": "a calculated one from the Alexandria database"}, "values": {"mean_charges_e": {"Al": 2.58, "O": -1.72}, "mean_basin_volumes_Å3": {"Al": 3.4, "O": 14.7}}, "ground_state": {"method": "r²SCAN", "program": "our DFT code", "energy_above_hull_meV_per_atom": 93, "magnetic_order": "none"}, "notes_on_the_results": {"notes": ["The remaining notes are on the crystal's structure and ground state.", "The crystal lies 93 meV per atom above another structure of this formula, a measured one (COD 2300448) in space group R-3c."]}, "run_times": {"this_property": ["Our DFT code, r²SCAN single point with Bader charges (30 atoms, 140 k-points): 11 s on 16 vCPUs (Intel Xeon)."]}}